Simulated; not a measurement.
{"formula": "Ba2SnS4", "space_group": "P2_1/m", "property": "relaxed structure and formation energy", "method": {"name": "r²SCAN+rVV10", "program": "dft"}, "notes": ["A learned potential took the relaxation's first steps, and DFT finished it. No distortion of lower symmetry was looked for, except any that an order of spins or orbitals brings, so the crystal may be unstable against one.", "The values with spin–orbit coupling rest on a further run, with no atom moved. All the others leave it out.", "The hull is built from a list of measured and predicted phases of these elements, in the same method. Most of those were relaxed by a learned potential and then loosely by DFT, which in a few left the potential's cell as it was.", "A label such as Ba1 counts that element's sites, in the structure's order.", "The formation energy is relative to bcc Ba, grey Sn and orthorhombic S₈.", "The gap in r²SCAN+rVV10 is typically 20 to 30% too narrow, by our tests."], "values": {"formation_energy_eV_per_atom": -1.699, "energy_above_hull_meV_per_atom": 8, "cohesive_energy_eV_per_atom": 4.59, "band_gap_eV": 2.55, "gap_is_direct": true, "least_direct_gap_eV": 2.55, "density_g_per_cm3": 4.22, "volume_Å3_per_atom": 29.29, "magnetic_order": "none", "formation_energy_with_spin_orbit_eV_per_atom": -1.698, "band_gap_with_spin_orbit_eV": 2.54, "least_direct_gap_with_spin_orbit_eV": 2.54, "dimensions_of_bonding": 3, "is_polar": false, "nearest_neighbours_Å": {"Sn–S": 2.38, "Ba–S": 3.15}, "neighbours": {"Ba1": "8 S at 3.15 to 3.70 Å [1 more S at 4.19 Å]", "Ba2": "8 S at 3.15 to 3.62 Å", "Sn": "4 S (3 at 2.38 and 1 at 2.39 Å) [SnS₄ tetrahedron, angles 99 to 116°]", "S1": "1 Sn at 2.38 Å and 4 Ba (2 at 3.15 and 2 at 3.62 Å)", "S2": "1 Sn at 2.39 Å and 4 Ba (1 at 3.22, 1 at 3.24 and 2 at 3.70 Å)", "S3": "1 Sn at 2.38 Å and 4 Ba at 3.19 to 3.31 Å"}, "shortest_distances_of_other_pairs_Å": {"Ba–Sn": 3.74}, "lowest_mixture_of_other_formulas": [{"formula": "Ba7Sn3S13", "space_group": "Pnma", "share_of_atoms": 0.821, "formation_energy_eV_per_atom": -1.775, "structure_is_from": "the Materials Project"}, {"formula": "BaSnS3", "space_group": "Pnma", "share_of_atoms": 0.179, "formation_energy_eV_per_atom": -1.373, "structure_is_from": "the Materials Project"}], "energy_above_that_mixture_meV_per_atom": 4}, "measured": ["Measured on Ba2SnS4 (α, monoclinic, P21/c): density 4.24 g/cm³ (calculated from lattice parameters, X-ray).", "Measured on Ba2SnS4 (α, monoclinic, P21/c): density 4.24 g/cm³ (X-ray diffraction).", "Measured on Ba2SnS4 (Pna21): volume 29.54 Å³/atom (diffraction)."], "structure": {"cell": {"a": 7.099, "b": 6.939, "c": 8.787, "beta": 108.69}, "sites": [["Ba", "2e", 0.2174, 0.25, 0.0524], ["Ba", "2e", 0.2713, 0.25, 0.5684], ["Sn", "2e", 0.7742, 0.25, 0.2026], ["S", "2e", 0.5764, 0.25, 0.3761], ["S", "2e", 0.5958, 0.25, 0.9215], ["S", "4f", -0.0031, 0.0119, 0.7351]], "relaxed_in": "r²SCAN+rVV10", "before_relaxation": {"source": "a calculated one from the Alexandria database", "space_group": "P2_1/m", "cell": {"a": 7.256, "b": 7.068, "c": 8.863, "beta": 108.33}, "sites": [["Ba", "2e", 0.2193, 0.25, 0.0534], ["Ba", "2e", 0.2658, 0.25, 0.5661], ["Sn", "2e", 0.7683, 0.25, 0.1995], ["S", "2e", 0.5736, 0.25, 0.3744], ["S", "2e", 0.589, 0.25, 0.9206], ["S", "4f", 0.0046, 0.009, 0.7387]]}}, "notes_on_the_results": {"notes": ["Through its 8 S, Ba1 shares faces with 2 Ba, edges with 6 Ba and 4 Sn, and corners with 6 Ba. Through its 8 S, Ba2 shares faces with 2 Ba, edges with 6 Ba and 3 Sn, and corners with 6 Ba and 2 Sn. Through its 4 S, Sn shares edges with 7 Ba, and corners with 2 Ba.", "The crystal lies 8 meV per atom above another structure of this formula, one from the Materials Project in space group P2_1/c. That structure has a formation energy of −1.707 eV per atom and 28.7 Å³ per atom, and is listed with 28 atoms in its primitive cell. On its own mesh of k-points, that structure's gap is 2.4 eV in r²SCAN+rVV10. The Materials Project or the COD lists a sample in that space group.", "No moments survive from a start with parallel spins.", "The band gap is direct, at Γ."], "on_the_method": {"known_error": "On compounds with a large volume per atom in our tests, it missed measured formation enthalpies by 0.06 eV per atom and volumes by 1.7% on average. Its competing phases and elements may have used any of our builds. Put on one zero, their energies agreed within 0.13 meV per atom in nine of ten, but about one magnetic run in fifty ended in another state."}}, "run_times": {"relaxation_and_ground_state": ["The learned potential PET-MAD, first guess at the structure, which DFT may not use (14 atoms): 12 s on 4 vCPUs (AMD EPYC).", "r²SCAN+rVV10 single point, 2 runs (14 atoms): 10 s (3×3×3 k-mesh) and 16 s (24 k-points, spin-polarised) on 4 vCPUs (AMD EPYC).", "r²SCAN+rVV10 single point (14 atoms, 96 k-points): 9 s on 16 vCPUs (AMD EPYC).", "r²SCAN+rVV10 relaxation (14 atoms, 24 k-points, 6 steps): 11 s on 16 vCPUs (AMD EPYC).", "r²SCAN+rVV10 single point with band energies (14 atoms, 24 k-points, bands at 75 k-points): 12 s on 16 vCPUs (AMD EPYC).", "r²SCAN+rVV10 single point with band energies (14 atoms, 24 k-points, bands at 5 k-points): 12 s on 4 vCPUs (AMD EPYC).", "r²SCAN+rVV10+SOC single point with band energies (14 atoms, 3×3×3 k-mesh, bands at 11 k-points): 11 s on 16 vCPUs (AMD EPYC).", "Together these used 15 vCPU-minutes."]}}